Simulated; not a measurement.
{"formula": "AgGa4Bi", "space_group": "C2/m", "property": "orbital make-up of the electronic states", "method": {"name": "r²SCAN, with Löwdin's projections of the states", "program": "our DFT code", "known_error": "In our tests on 61 crystals, our DFT code and VASP agreed within 0.05 eV on a centre and 1 point on a share nine times in ten, but another choice of orbitals often changes a share by 10 to 60% of itself, and typically moves a centre by 0.1 eV, or by 0.3 for an early metal's d and 0.7 for a metal's p."}, "notes": ["Our DFT code projects the states on free atoms' orbitals, made orthogonal by Löwdin's method, and our own script averages over energy, so counts and shares are approximate.", "A shell's centre is the mean energy of the middle 80% of its filled states, over all its element's atoms, and its marks are the means around their 10% and 90% points. Its count includes its share of the bonds, so a formally empty shell has one too.", "Energies are from the Fermi level, and states are counted down to −12 eV, or −17 for Ga 4s, Ga 4p, Bi 6s and Bi 6p. A shell may have gaps between its marks, so its centre is a mean and needn't be a level. Weight in a distant band can pull a mark far out, and the centre too.", "Densities of states are of both spins, and are converged to about 5%, except beside narrow peaks and in dips. Those at the Fermi level are averaged over about 0.1 eV, so beside a steep edge they take in its tail.", "The rest of the states lies in shells that aren't named, such as most elements' outer s, or in no orbital, as between the atoms. Most metals' empty p shells aren't projected on, so their neighbours' counts and shares take in part of that weight.", "These states are calculated without spin–orbit coupling, which would split Bi 6p."], "structure": {"cell": {"a": 12.766, "b": 6.354, "c": 6.506, "beta": 106.28}, "sites": [["Ag", "4i", 0.0784, 0, 0.3683], ["Ga", "4g", 0, 0.2472, 0], ["Ga", "4i", 0.208, 0, 0.1185], ["Ga", "8j", 0.0878, 0.2997, 0.6903], ["Bi", "4i", 0.273, 0, 0.7365]], "relaxed_in": "r²SCAN", "starting_structure": "a calculated one from the Alexandria database"}, "values": {"filled_shells": {"Ag 4d": {"electrons_per_atom": 9.7, "centre_eV": -5.44, "lower_mark_eV": -6.5, "upper_mark_eV": -4.2}, "Ga 4s": {"electrons_per_atom": 1.2, "centre_eV": -5.94, "lower_mark_eV": -9.4, "upper_mark_eV": -1.6}, "Ga 4p": {"electrons_per_atom": 2.0, "centre_eV": -3.75, "lower_mark_eV": null, "upper_mark_eV": -0.7}, "Bi 6s": {"electrons_per_atom": 1.8, "centre_eV": -10.56, "lower_mark_eV": -12.1, "upper_mark_eV": -4.2}, "Bi 6p": {"electrons_per_atom": 3.0, "centre_eV": -2.8, "lower_mark_eV": -6.9, "upper_mark_eV": -0.6}}, "states_at_the_fermi_level_per_eV_per_atom": 0.29, "mean_states_per_eV_per_atom_in_ranges_from_the_fermi_level": {"−1.5 to 0 eV": 0.41, "−0.3 to 0 eV": 0.32, "0 to 0.3 eV": 0.24, "0 to 1.5 eV": 0.32}, "shares_at_the_fermi_level_percent": {"Ga 4p": 56, "Bi 6p": 19, "Ga 4s": 15, "Ag 4d": 3, "Bi 6s": 2, "the rest": 4}, "states_at_the_fermi_level_per_eV_per_atom_of_its_element": {"Ag 4d": 0.06, "Ga 4s": 0.067, "Ga 4p": 0.25, "Bi 6s": 0.028, "Bi 6p": 0.34}}, "ground_state": {"method": "r²SCAN", "program": "our DFT code", "energy_above_hull_meV_per_atom": 116, "magnetic_order": "none"}, "notes_on_the_results": {"notes": ["Part of Ga 4p lies far down, among the s bands, which pull its lower mark down to −9.2 eV, so that isn't given as a value.", "Within 1.5 eV of the Fermi level the density of states, per eV and atom and averaged over about 0.1 eV, is highest (0.49) at −1.10 eV. Within 1.5 eV of the Fermi level it is lowest (0.22) at +0.20 eV."]}, "run_times": {"this_property": ["Our DFT code, r²SCAN single point with density of states (12 atoms, 294 k-points, 1,584-point k-mesh for the density of states): 51 s on 16 vCPUs (AMD EPYC)."]}}